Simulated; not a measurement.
{"formula": "CeAuSn", "space_group": "P6_3/mmc", "property": "altermagnetism and spin splitting", "method": {"name": "r²SCAN", "program": "dft", "known_error": "Its classing of a given order agreed with a second analysis for all 137 antiferromagnets in our tests, so it is as sure as the calculated order and structure."}, "notes": ["These values belong to the calculated collinear order, which may well not be the real one, and another order would have others.", "The values leave out spin–orbit coupling.", "The remaining notes are on the crystal's structure and ground state.", "A real form can lie above another if it is made at high pressure or temperature. DFT can also misrank two forms, as r²SCAN puts rutile above anatase, and hcp Co above bcc.", "r²SCAN leaves the 4f electron of trivalent Ce at the Fermi level, which can make an insulator a metal. A partly filled 4f shell has several states in r²SCAN, and a calculation can end in one that is up to 0.1 eV per atom above the lowest.", "r²SCAN can give a metal moments that are too large, or that the real one lacks, and can choose the wrong order."], "caution": "Some of these results are doubtful; see the notes after them.", "structure": {"cell": {"a": 4.71, "c": 8.118}, "sites": [["Ce", "2a", 0, 0, 0], ["Au", "2c", "1/3", "2/3", 0.25], ["Sn", "2d", "1/3", "2/3", 0.75]], "relaxed_in": "r²SCAN", "starting_structure": "a calculated one from the Materials Project"}, "values": {"is_altermagnet": false, "largest_spin_moment_within_a_sphere_μB": 1.08, "best_other_order_less_best_altermagnet_meV_per_magnetic_atom": -1.0}, "ground_state": {"method": "r²SCAN", "program": "dft", "energy_above_hull_meV_per_atom": 35, "magnetic_order": "antiferromagnetic", "kind_of_order_is_decided_in_this_method": false}, "notes_on_the_results": {"notes": ["In the calculated order, spins are parallel out to 4.06 Å, and opposed in 2/3 of the Ce–Ce pairs at 4.71 Å and in 2/3 at 6.22 Å. The real crystal's pattern can be another.", "It isn't an altermagnet, since a translation takes one spin's atoms to the other's, which makes the two spins' bands the same at every k-point. Of the orders that were searched, the best altermagnet lies within 4 meV per Ce of it, which is too close to rank. That compares the best order of each sort on the structure and k-points of the search's rougher runs, and so leaves out what each gains by relaxing.", "The remaining notes are on the crystal's structure and ground state.", "The crystal lies 35 meV per atom above another structure of this formula, one built by analogy with a form of SmAuSn, in space group F-43m.", "The magnetic order is undecided, since the lowest states are too close to rank with confidence.", "Spin–orbit coupling takes the ground state's density of states at the Fermi level from 0.24 to 0.30 per eV per atom."]}}